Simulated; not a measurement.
{"material": "amorphous Si₅₅Sr₂₄Na₂₁ oxide", "family": "silicate glasses and oxynitrides", "design": {"base": "Si", "second": "Na", "second_percent": 21, "third": "Sr", "third_percent": 24, "fourth": null, "fourth_percent": 0, "nitrogen": 0}, "nominal_atomic_percent": {"Na": 8.59, "O": 59.1, "Si": 22.49, "Sr": 9.82}, "method": "One cell of this glass, which learned potentials quenched from the melt and DFT then relaxed. One cell's values scatter about the glass's. Springs kept the hot anions from pairing. So fast a quench leaves more disorder than a real glass has, and the composition may really crystallise or unmix. VASP then calculated the cells in r²SCAN+rVV10 at one k-point, without spin. A cell counts as relaxed if no force is over 0.15 eV/Å. A learned potential proposes how the ions follow a strain or a field, and directions in which it slides are pinned. That can leave one cell's modulus a fifth too high. The moduli are Voigt's averages, an upper bound. Neighbours are counted within 1.32 times the cation's usual distance to its three nearest anions, and their means are over the cations. The mean bond length averages each kind of bond's median. The formation energy is from the elements' crystals and molecules, whose runs had their own cutoff and k-meshes, with no correction. The electrons' responses are plain r²SCAN's. The spectrum is of independent electrons on a finer mesh, with the empty bands raised by HSE06's shift. Tauc's line is fitted where α is 30,000 to 200,000 per cm, and no gap is given where it ends well below the cells' lowest transitions. The index is at 633 nm, from ε∞ in a finite field, with that spectrum's dispersion.", "check_against_measurements": {"summary": "Against measurements on dense films and bulk glasses of oxides and oxynitrides, this method's mean error, and its root-mean-square error in a change, were: density 1% low and 5% (45 cases); Young's modulus 18% low and 21% (29 cases); index 1% high and 3% (34 cases); dielectric constant κ 3% low and 37% (76 cases); Tauc gap 13% low and 23% (31 cases, and 1 with no value). Over amorphous materials of all sorts, they were 1% high and 2% for 50 bond lengths, and 1% high and 13% for 53 coordination numbers. No formation energy or thermal conductivity was compared.", "properties": {"density": {"bar": "met", "least_change_taken_as_resolved": "12%"}, "Young's modulus": {"bar": "missed, with an error in a change of 21% (23% among films), against a bar of 11% and 64% for predicting no change", "least_change_taken_as_resolved": "26%"}, "refractive index": {"bar": "missed, with an error in a change of 4.1% among films, against a bar of 3.5% and 19% for predicting no change", "least_change_taken_as_resolved": "7%"}, "dielectric constant κ": {"bar": "missed, with an error in a change of 37% (45% among films), against a bar of 15% and 90% for predicting no change", "least_change_taken_as_resolved": "57%"}, "Tauc gap": {"bar": "missed, with an error in a change of 23%, against a bar of 9% and 39% for predicting no change", "least_change_taken_as_resolved": "26%"}, "mean bond length": {"bar": "missed, with an error in a change of 2.7% among films, against a bar of 2% and 22% for predicting no change", "least_change_taken_as_resolved": "4%"}, "mean coordination number": {"bar": "missed, with an error in a change of 13% (15% among films), against a bar of 10% and 69% for predicting no change", "least_change_taken_as_resolved": "17%"}}}, "atoms_in_the_cell": {"Na": 8, "O": 57, "Si": 22, "Sr": 9}, "density_g_per_cm3": 3.05, "youngs_modulus_gpa": 50.089, "mean_coordination": 4.923, "mean_bond_length_angstrom": 2.111, "formation_energy_ev_per_atom": -2.977, "bulk_modulus_gpa": 45.274, "shear_modulus_gpa": 19.037, "failures": [], "structure_from_the_learned_potential": {"cubic_cell_side_angstrom": 11.176, "positions_angstrom": {"Na": [[3.772, 0.951, 6.95], [7.699, 0.267, 1.64], [1.771, 8.756, 1.392], [5.507, 2.26, 9.931], [8.254, 7.59, 1.449], [8.345, 9.386, 9.409], [2.271, 3.516, 8.864], [9.599, 3.288, 6.325]], "O": [[4.434, 2.806, 8.186], [3.528, 10.44, 2.353], [6.053, 9.261, 4.509], [10.669, 8.422, 6.525], [1.33, 6.449, 6.489], [8.026, 9.447, 2.584], [3.885, 7.349, 6.462], [7.377, 3.389, 10.787], [7.654, 10.006, 7.432], [8.427, 8.114, 4.813], [2.533, 2.913, 10.976], [4.187, 2.831, 5.512], [0.947, 7.869, 10.403], [3.051, 4.071, 2.141], [5.925, 4.372, 6.571], [0.233, 10.924, 7.003], [1.566, 8.813, 7.937], [9.821, 1.118, 2.453], [7.867, 5.734, 3.971], [8.114, 1.503, 6.746], [1.522, 2.129, 7.059], [3.242, 4.799, 7.005], [7.493, 6.414, 6.496], [5.94, 0.243, 6.008], [10.527, 9.524, 9.064], [6.148, 8.928, 9.909], [6.926, 5.925, 0.433], [4.312, 1.834, 1.452], [6.216, 6.093, 8.665], [8.237, 10.697, 4.948], [8.194, 4.292, 7.997], [2.183, 5.714, 3.852], [7.282, 0.248, 10.134], [1.831, 0.915, 3.661], [10.56, 3.837, 11.152], [0.027, 3.359, 2.542], [10.508, 6.345, 8.23], [4.944, 4.12, 0.335], [0.907, 5.56, 1.464], [10.747, 2.078, 4.808], [5.443, 10.705, 0.625], [6.932, 4.034, 2.199], [3.25, 6.796, 1.651], [1.652, 9.43, 3.794], [3.78, 10.564, 4.881], [4.731, 11.1, 9.317], [9.989, 6.084, 5.588], [5.823, 0.561, 3.407], [2.171, 0.193, 8.711], [8.815, 3.341, 3.725], [0.067, 10.039, 0.409], [2.784, 6.681, 8.796], [9.445, 5.231, 1.912], [3.195, 9.074, 9.878], [2.933, 0.113, 0.065], [9.5, 7.979, 10.878], [11.012, 1.451, 9.094]], "Si": [[10.927, 6.776, 6.787], [6.583, 4.36, 0.579], [10.149, 2.372, 3.37], [7.689, 9.371, 4.1], [2.6, 10.723, 3.694], [10.783, 8.877, 10.606], [6.96, 5.206, 7.557], [2.057, 8.059, 9.268], [10.876, 4.488, 1.381], [8.479, 6.576, 5.229], [2.365, 5.586, 2.272], [8.29, 4.626, 2.876], [2.834, 6.359, 7.123], [3.629, 3.238, 0.875], [0.868, 1.009, 7.958], [3.201, 10.727, 9.744], [0.092, 9.432, 7.639], [7.581, 0.04, 6.423], [4.451, 3.663, 6.869], [5.381, 10.792, 4.587], [6.005, 10.485, 10.251], [4.128, 0.246, 1.223]], "Sr": [[0.499, 1.369, 0.373], [1.89, 3.177, 4.704], [9.085, 5.621, 10.006], [5.963, 8.281, 7.42], [6.384, 2.589, 4.596], [4.923, 6.866, 10.716], [10.775, 10.796, 4.371], [8.609, 2.058, 9.151], [3.392, 7.731, 4.151]]}}, "structure_relaxed_by_dft": {"cubic_cell_side_angstrom": 11.085, "positions_angstrom": {"Na": [[3.748, 0.952, 6.956], [7.627, 0.365, 1.595], [1.722, 8.6, 1.431], [5.491, 2.215, 9.838], [8.141, 7.535, 1.436], [8.292, 9.234, 9.332], [2.223, 3.541, 8.818], [9.531, 3.286, 6.265]], "O": [[4.399, 2.832, 8.142], [3.566, 10.256, 2.391], [5.928, 9.195, 4.461], [10.538, 8.389, 6.435], [1.267, 6.376, 6.398], [7.85, 9.424, 2.476], [3.838, 7.309, 6.373], [7.341, 3.342, 10.7], [7.662, 9.888, 7.364], [8.35, 8.089, 4.672], [2.492, 2.854, 10.902], [4.189, 2.741, 5.454], [0.956, 7.782, 10.325], [3.032, 4.024, 2.153], [5.867, 4.372, 6.473], [0.226, 10.862, 6.939], [1.539, 8.719, 7.841], [9.706, 1.137, 2.42], [7.708, 5.706, 3.922], [8.033, 1.51, 6.677], [1.565, 2.126, 6.999], [3.183, 4.738, 6.842], [7.392, 6.436, 6.431], [5.856, 0.192, 6.042], [10.453, 9.464, 9.013], [6.125, 8.828, 9.848], [6.859, 5.862, 0.479], [4.273, 1.786, 1.481], [6.137, 6.056, 8.599], [8.111, 10.645, 4.866], [8.132, 4.283, 7.897], [2.264, 5.715, 3.863], [7.284, 0.234, 10.066], [1.777, 0.897, 3.442], [10.509, 3.844, 11.053], [0.054, 3.351, 2.542], [10.371, 6.347, 8.153], [4.899, 4.048, 0.328], [0.924, 5.567, 1.499], [10.687, 2.012, 4.791], [5.449, 10.606, 0.655], [6.884, 3.926, 2.195], [3.291, 6.741, 1.62], [1.62, 9.312, 3.78], [3.668, 10.561, 4.897], [4.728, 11.011, 9.263], [9.862, 6.045, 5.497], [5.746, 0.592, 3.421], [2.169, 0.165, 8.65], [8.787, 3.361, 3.757], [0.087, 9.936, 0.461], [2.741, 6.568, 8.678], [9.374, 5.211, 1.911], [3.212, 8.955, 9.744], [2.924, 0.038, 0.11], [9.426, 7.887, 10.812], [10.963, 1.468, 9.046]], "Si": [[10.793, 6.742, 6.699], [6.528, 4.292, 0.591], [10.086, 2.36, 3.366], [7.552, 9.339, 4.0], [2.54, 10.62, 3.65], [10.706, 8.792, 10.545], [6.89, 5.197, 7.475], [2.04, 7.955, 9.163], [10.813, 4.484, 1.382], [8.362, 6.568, 5.149], [2.393, 5.557, 2.281], [8.215, 4.596, 2.862], [2.781, 6.295, 6.992], [3.593, 3.177, 0.89], [0.891, 1.014, 7.897], [3.199, 10.611, 9.682], [0.072, 9.371, 7.567], [7.519, 0.029, 6.382], [4.413, 3.631, 6.785], [5.271, 10.74, 4.597], [6.004, 10.386, 10.195], [4.12, 0.194, 1.266]], "Sr": [[0.506, 1.336, 0.433], [1.914, 3.144, 4.649], [9.0, 5.574, 9.933], [5.863, 8.261, 7.391], [6.415, 2.566, 4.611], [4.871, 6.79, 10.623], [10.637, 10.645, 4.305], [8.59, 2.043, 9.075], [3.551, 7.715, 4.047]]}}, "run_times": ["melt and quench on the learned potential PET-MAD-S 1.6 (with VASP's single points, to correct its pressure), 6 runs (96 to 104 atoms): 6,501 to 10,949 s each on 4 vCPUs (AMD EPYC).", "r²SCAN+rVV10 relaxation in VASP, 6 runs (96 to 104 atoms): 734 to 2,875 s each on 16 vCPUs (AMD EPYC, Intel Xeon).", "r²SCAN response to a field in VASP, 4 runs (96 to 104 atoms): 829 to 2,419 s each on 16 vCPUs (AMD EPYC, Intel Xeon).", "r²SCAN+rVV10 force constants in VASP, 4 runs (96 to 104 atoms): 996 to 1,432 s each on 16 vCPUs (AMD EPYC, Intel Xeon).", "r²SCAN+rVV10 elastic constants in VASP, with no result: 1,928 s on 16 vCPUs (AMD EPYC).", "HSE06 levels in VASP, 4 runs (96 to 104 atoms): 156 to 210 s each on 16 vCPUs (AMD EPYC, Intel Xeon).", "r²SCAN optical spectrum in VASP, 4 runs (96 to 104 atoms): 607 to 1,099 s each on 16 vCPUs (AMD EPYC, Intel Xeon).", "r²SCAN+rVV10 elastic constants in VASP, 5 runs (96 to 104 atoms): 1,445 to 2,064 s each on 16 vCPUs (AMD EPYC, Intel Xeon).", "r²SCAN response to a field in VASP (again, by damped steps, as the Born charges had missed their sum rule) (98 atoms): 1,410 s on 16 vCPUs (Intel Xeon)."]}